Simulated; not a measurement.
{"formula": "Bi2CmO4Br", "space_group": "P4/mmm", "property": "refractive index and optical absorption", "method": {"name": "r²SCAN by independent particles, moved to HSE06's gap, without excitons, local fields, phonons or spin–orbit coupling", "program": "dft", "known_error": "In our test on PbTe, whose gap spin–orbit coupling nearly closes, this method falsely made it a solar cell of 28% efficiency."}, "notes": ["Spin–orbit coupling, which is left out, may change the gap and this spectrum.", "The onsets share the error of HSE06's gap. We have no test on such magnets, and in our tests on four magnetic dioxides of actinides HSE06 missed the measured gap by 0.3 eV on average.", "The remaining notes are on the crystal's structure and ground state.", "Nearly all the compounds of Cm from which the hull is built are copies of like elements' compounds, so a missing competing phase is likelier than usual.", "The ground state's two gaps alone don't show whether spin–orbit coupling has inverted the bands.", "With spin–orbit coupling a gap in r²SCAN is usually too narrow, unless the bands are inverted, so it needn't be nearer the real one than the gap without.", "r²SCAN can choose the wrong magnetic order, or give one to a crystal that really has none."], "caution": "Some of these results are doubtful; see the notes after them.", "values": {"refractive_index_at_long_wavelengths": 2.26, "electronic_permittivity": 5.13, "refractive_index_at_589_nm": 2.35, "refractive_index_at_589_nm_by_polarisation": {"across c": 2.38, "along c": 2.28}, "birefringence_at_long_wavelengths": 0.1, "birefringence_at_589_nm": 0.105, "abbe_number": null, "onset_of_direct_absorption_at_1_per_μm_eV": 3.58, "onset_above_band_gap_eV": 1.8, "onset_of_direct_absorption_at_10_per_μm_eV": 4.24, "direct_absorption_at_589_nm_per_μm": 0, "efficiency_of_an_ideal_solar_cell_0.5_μm_thick_by_direct_absorption_percent": 3.1}, "structure": {"cell": {"a": 3.932, "c": 9.347}, "sites": [["Bi", "2g", 0, 0, 0.2716], ["Cm", "1c", 0.5, 0.5, 0], ["O", "4i", 0, 0.5, 0.156], ["Br", "1d", 0.5, 0.5, 0.5]], "relaxed_in": "r²SCAN", "starting_structure": "a guess, made by putting other elements into another crystal's structure, with its cell estimated from like compounds, by learned potentials and a fit to DFT's volumes"}, "ground_state": {"method": "r²SCAN", "program": "dft", "energy_above_hull_meV_per_atom": 0, "magnetic_order": "antiferromagnetic"}, "notes_on_the_results": {"notes": ["Spin–orbit coupling takes much of r²SCAN's gap, so this spectrum, which lacks it, may be far from the real one.", "Every transition is moved up by 1.14 eV, which makes the least direct gap 1.77 eV, as in HSE06. That is also its band gap.", "The transition across r²SCAN's least direct gap is forbidden or nearly so: its Kane energy 2|p|²/m is under 0.01 eV. The first transition at that point whose mean Kane energy is 1 eV or more lies 2.11 eV higher.", "Direct absorption that is under 1 per μm, but can still matter in a thick piece, begins at the least direct gap of 1.77 eV.", "Some polarisation reaches 1 per μm at 2.74 eV, and at 3.88 eV all of them do, a spread of 1.14 eV. By axis, it is first reached at 3.88 eV across c and 2.74 eV along c.", "Up to 9 eV, the mean ε₂, smoothed by 0.1 eV, has a peak of 9.9 at 7.3 eV.", "The mean index rises by 0.0774 from 656 to 486 nm, for an Abbe number of 17.4, which doesn't count, since the crystal absorbs at or near those wavelengths.", "Sunlight (AM1.5G) offers 20.4 mA/cm² above the band gap of 1.77 eV, of which a film 500 nm thick on a mirror, with no reflection at its front, absorbs 2.4. With only the radiative loss of a perfect absorber with that gap, a film's efficiency would be 3.1%. That is as uncertain as the absorption near the edge.", "The shift exceeds the gap that it corrects, so the strength of the absorption near the edge is uncertain. Where that absorption is strong, the index is uncertain too, even at long wavelengths. In a magnet one shift for all transitions is crude, and those within an ion's own shell, which colour many such crystals, are missing. With Bi and Cm, spin–orbit coupling could lower the edge by anything from almost nothing to about 1.2 eV, and no value from this spectrum is corrected for that. If p, d or f levels of Bi and Cm form a band edge, spin–orbit coupling mixes them, which can brighten a weak or forbidden transition, though not one that parity forbids, and can shrink the spread between polarisations. r²SCAN misplaces the f levels of Cm, so the transitions from or to them are unreliable.", "The remaining notes are on the crystal's structure and ground state.", "At its size, the gap in r²SCAN is typically 20 to 40% too narrow, by our tests, and can be under half the real one."]}, "run_times": {"this_property": ["HSE06 single point with band energies (16 atoms, 32 k-points, bands at 1 k-point, spin-polarised): 1.9 min on 16 vCPUs (Intel Xeon).", "r²SCAN single point with independent-particle optics, 2 runs (16 atoms, 128 k-points, spin-polarised): 1.9 min (1 k-point for the optics, 47 empty bands) and 20 min (82 empty bands, k·p interpolation between the k-points) on 4 vCPUs (Intel Xeon).", "Together these used 2.0 vCPU-hours."]}}